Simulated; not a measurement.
{"material": "V₃Si on AlN(0001)", "family": "contacts to nitride semiconductors", "design": {"semiconductor": "AlN", "face": "(0001)", "contact": "V3Si"}, "name": "V₃Si on AlN(0001)", "semiconductor": "AlN", "semiconductor_face": "(0001)", "contact": "V3Si", "contact_structure": "A15", "contact_space_group": "Pm-3n", "spin": "none, so any magnetic order is left out", "terminating_element": null, "segregated_element": null, "method": "Periodic cells of alternating semiconductor and contact, each with two interfaces and its own orientation of the contact, which takes the strain. The learned potential PET-MAD chose each cell's endings and arrangement. Our DFT code then relaxed all but the semiconductor's middle in r²SCAN (PAW, 480 eV). A barrier joins r²SCAN's Fermi level to the bulk's HSE06 band edges through the electrostatic potential in that middle, with spin–orbit coupling in the valence edge. It is the named face's, and the interface energy is the mean of that face's and the opposite one's. The interface energy is against the bulk semiconductor and the strained contact, whose strain energy is the learned potential's, at the chemical potentials given, and against the pure element for any added atoms. A relaxation has settled once its forces are under 0.12 eV/Å and the next step promises under 0.03 eV, or once they are under 0.35 eV/Å and two steps have gained under 0.03 eV.", "check_against_measurements": {"summary": "This method failed its comparison with measurements on such contacts. Against published electron barriers of 13 contacts on GaN and AlN, it was 1.16 eV off (root mean square), though studies of n-type and p-type layers differ by more than that among themselves. Within one study, the difference between two contacts was 1.00 eV off, which is worse than the 0.42 eV of predicting none. AlGaN₂, BN, most compounds and interface energies are unchecked. That comparison came before the search was made to favour stoichiometric faces, and a rerun of most of its cases was still worse than predicting none. The calculated gaps of GaN and AlN are 3.15 and 5.61 eV, against a measured 3.43 (Liu et al., MRS Proceedings) and 6.02 (Physical Review B 82, 075208, 2010). So these values are this method's, and aren't known to be a real contact's.", "properties": {}}, "notes": ["with one cell, the barrier is that of the arrangement found, and another search could give a different one", "on this polar face the barrier is rough, as the potential's slope in the semiconductor's middle is followed in a straight line to the face", "every interface is clean and at 0 K; the search lets the outer 3 to 4 Å of each crystal mix, which for a reactive metal can take up most or all of the contact, as that may be only 11 Å thick", "the search is short and can miss the lowest arrangement, and the barriers have no image lowering or band bending", "the k-mesh is shifted to leave out the zone's centre, so states at a band's very edge aren't sampled; a negative barrier means that the Fermi level lies in the band, and its size is rough", "VASP supplied the band edges' small steps from the k-mesh to the true extrema, and the spin–orbit shift", "the search could add or remove outer atoms, so the element that meets the contact needn't be the one that usually ends this face"], "caution": "Some of these results are doubtful; see the notes after them.", "electron_barrier_eV": 1.68, "hole_barrier_eV": 3.93, "hse06_band_gap_eV": 5.61, "interface_energy_J_per_m2": 1.52, "values_are": "means over the cells", "cells_without_a_result": 0, "barrier_standard_error_eV": 0.27, "barrier_standard_error_is": "from the 0.27 eV by which such a contact's cells usually scatter", "chemical_potentials_against_the_elements_eV": {"Al": -1.63, "N": -1.63, "V": -0.34, "Si": -1.01}, "cells": [{"contact_face": "(111)", "contact_strains_percent": [-6.1, -6.1], "area_angstrom2": 33.4, "formula": "Al36N40Si10V31", "electron_barrier_eV": 1.68, "hole_barrier_eV": 3.93, "interface_energy_J_per_m2": 1.52, "rough_electron_barrier_at_the_opposite_face_eV": 2.65, "k_mesh": [6, 6, 1], "largest_force_eV_per_angstrom": 0.081, "relaxation_settled": true, "thickest_mixed_layer_angstrom": 0.0, "contact_atoms": 41, "contact_atoms_over_3.6_angstrom_from_the_semiconductors": 27, "structure_from_the_learned_potential": {"lattice_angstrom": [[6.212, 0.0, 0.0], [-3.106, 5.38, 0.0], [3.111, -1.784, 38.162]], "species": ["Si", "V", "V", "V", "Si", "V", "V", "V", "Si", "N", "N", "N", "N", "Al", "Al", "Al", "Al", "N", "N", "N", "N", "Al", "Al", "Al", "Al", "N", "N", "N", "N", "Al", "Al", "Al", "Al", "N", "N", "N", "N", "Al", "Al", "Al", "Al", "N", "N", "N", "N", "Al", "Al", "Al", "Al", "N", "N", "N", "N", "Al", "Al", "Al", "Al", "N", "N", "N", "N", "Al", "Al", "Al", "Al", "N", "N", "N", "N", "Al", "Al", "Al", "Al", "N", "N", "N", "N", "Al", "Al", "Al", "Al", "N", "N", "N", "N", "V", "V", "V", "V", "V", "V", "Si", "V", "Si", "V", "V", "V", "Si", "V", "V", "V", "Si", "V", "V", "V", "Si", "V", "V", "V", "Si", "V", "V", "V", "Si", "V", "V", "V"], "cartesian_positions_angstrom": [[3.105, 3.581, -14.422], [-0.8, 4.073, -13.798], [1.522, 5.33, -13.798], [2.38, 1.337, -13.795], [-0.0, 1.788, -13.35], [1.671, 3.16, -12.232], [4.187, 2.55, -12.229], [-2.757, 5.034, -12.232], [3.104, -0.006, -11.93], [1.542, 2.738, -10.292], [-3.054, 5.362, -10.292], [4.621, 2.65, -10.292], [0.001, 5.376, -10.16], [0.0, 1.791, -9.74], [1.598, 4.501, -9.635], [3.066, 1.818, -9.635], [-1.557, 4.431, -9.635], [0.0, 1.792, -7.825], [3.093, 1.795, -7.771], [1.562, 4.49, -7.771], [-1.55, 4.469, -7.771], [4.662, 2.676, -7.168], [1.54, 2.692, -7.167], [0.008, 0.008, -7.168], [3.106, -0.002, -7.162], [0.003, 0.002, -5.282], [-1.552, 2.684, -5.282], [3.106, -0.001, -5.28], [1.548, 2.69, -5.282], [1.554, 4.484, -4.674], [3.104, 1.793, -4.674], [-1.553, 4.48, -4.674], [-0.0, 1.792, -4.668], [1.553, 4.483, -2.781], [3.106, 1.793, -2.781], [-1.553, 4.483, -2.781], [0.0, 1.793, -2.781], [0.0, 0.0, -2.193], [-1.553, 2.69, -2.193], [3.106, 0.0, -2.193], [1.553, 2.69, -2.193], [0.0, 0.0, -0.294], [-1.553, 2.69, -0.294], [3.106, 0.0, -0.294], [1.553, 2.69, -0.294], [1.553, 4.483, 0.294], [3.106, 1.793, 0.294], [-1.553, 4.483, 0.294], [0.0, 1.793, 0.294], [1.553, 4.483, 2.193], [3.106, 1.793, 2.193], [-1.553, 4.483, 2.193], [0.0, 1.793, 2.193], [0.0, 0.0, 2.781], [-1.553, 2.69, 2.781], [3.106, 0.0, 2.781], [1.553, 2.69, 2.781], [-0.003, -0.002, 4.698], [-1.553, 2.694, 4.698], [3.106, 0.0, 4.687], [1.556, 2.688, 4.698], [1.545, 4.483, 5.258], [3.11, 1.787, 5.257], [-1.55, 4.49, 5.258], [0.0, 1.794, 5.256], [0.001, 1.794, 7.175], [3.12, 1.78, 7.184], [-1.546, 4.503, 7.184], [1.534, 4.48, 7.184], [-1.547, 2.707, 7.711], [3.09, 5.377, 7.712], [1.565, 2.679, 7.711], [3.106, 0.002, 7.769], [-1.537, 2.742, 9.619], [3.054, 5.368, 9.619], [1.59, 2.652, 9.619], [3.105, 0.001, 9.83], [0.0, 1.794, 10.136], [3.17, 1.862, 10.237], [1.578, 4.395, 10.24], [-1.644, 4.506, 10.24], [0.001, 1.794, 11.981], [3.424, 1.873, 12.178], [-1.778, 4.718, 12.179], [1.461, 4.168, 12.18], [3.107, 0.001, 12.182], [1.617, 2.174, 12.909], [-1.137, 3.004, 12.912], [5.733, 0.202, 12.913], [3.886, 1.304, 14.28], [0.738, 4.053, 14.284], [3.106, 3.587, 14.277], [1.588, 0.022, 14.281], [-0.0, 1.793, 15.064], [2.296, 2.189, 15.925], [2.302, 4.986, 15.927], [-1.491, 3.583, 15.926], [3.107, 0.001, 16.502], [0.757, 3.125, 17.24], [4.682, 1.783, 17.242], [0.773, 0.474, 17.241], [3.107, 3.587, 17.968], [4.613, 0.007, 18.678], [-0.746, 4.072, 18.678], [2.347, 1.304, 18.679], [0.001, 1.794, 19.384], [-2.354, 4.894, 20.1], [1.602, 3.582, 20.101], [3.863, 2.285, 20.102], [3.108, 0.001, 20.804], [1.516, 1.802, 21.528], [5.465, 0.479, 21.529], [-0.761, 3.102, 21.53], [3.108, 3.587, 22.258], [3.895, 1.33, 22.9], [1.565, 0.017, 22.9], [0.761, 4.037, 22.902]]}, "structure_relaxed_in_r2scan": {"lattice_angstrom": [[6.212, 0.0, 0.0], [-3.106, 5.38, 0.0], [3.108, -1.794, 38.24]], "species": ["Si", "V", "V", "V", "Si", "V", "V", "V", "Si", "N", "N", "N", "N", "Al", "Al", "Al", "Al", "N", "N", "N", "N", "Al", "Al", "Al", "Al", "N", "N", "N", "N", "Al", "Al", "Al", "Al", "N", "N", "N", "N", "Al", "Al", "Al", "Al", "N", "N", "N", "N", "Al", "Al", "Al", "Al", "N", "N", "N", "N", "Al", "Al", "Al", "Al", "N", "N", "N", "N", "Al", "Al", "Al", "Al", "N", "N", "N", "N", "Al", "Al", "Al", "Al", "N", "N", "N", "N", "Al", "Al", "Al", "Al", "N", "N", "N", "N", "V", "V", "V", "V", "V", "V", "Si", "V", "Si", "V", "V", "V", "Si", "V", "V", "V", "Si", "V", "V", "V", "Si", "V", "V", "V", "Si", "V", "V", "V", "Si", "V", "V", "V"], "cartesian_positions_angstrom": [[3.107, 3.587, -14.438], [-0.785, 4.067, -13.774], [1.532, 5.359, -13.772], [2.363, 1.338, -13.773], [0.001, 1.794, -13.358], [1.662, 3.15, -12.234], [4.206, 2.554, -12.235], [-2.762, 5.055, -12.235], [3.106, -0.0, -11.908], [1.541, 2.749, -10.257], [-3.049, 5.361, -10.256], [4.614, 2.65, -10.257], [-0.0, 5.38, -10.133], [-0.0, 1.793, -9.75], [1.602, 4.509, -9.638], [3.059, 1.823, -9.638], [-1.556, 4.428, -9.638], [-0.0, 1.793, -7.796], [3.091, 1.796, -7.742], [1.563, 4.494, -7.742], [-1.548, 4.468, -7.742], [4.662, 2.675, -7.174], [1.539, 2.694, -7.175], [0.011, 0.01, -7.175], [3.106, -0.0, -7.168], [0.004, 0.003, -5.268], [-1.552, 2.685, -5.268], [3.106, -0.0, -5.266], [1.548, 2.691, -5.268], [1.554, 4.485, -4.686], [3.103, 1.794, -4.686], [-1.552, 4.48, -4.686], [-0.0, 1.793, -4.681], [1.553, 4.483, -2.781], [3.106, 1.793, -2.781], [-1.553, 4.483, -2.781], [0.0, 1.793, -2.781], [0.0, 0.0, -2.193], [-1.553, 2.69, -2.193], [3.106, 0.0, -2.193], [1.553, 2.69, -2.193], [0.0, 0.0, -0.294], [-1.553, 2.69, -0.294], [3.106, 0.0, -0.294], [1.553, 2.69, -0.294], [1.553, 4.483, 0.294], [3.106, 1.793, 0.294], [-1.553, 4.483, 0.294], [0.0, 1.793, 0.294], [1.553, 4.483, 2.193], [3.106, 1.793, 2.193], [-1.553, 4.483, 2.193], [0.0, 1.793, 2.193], [0.0, 0.0, 2.781], [-1.553, 2.69, 2.781], [3.106, 0.0, 2.781], [1.553, 2.69, 2.781], [-0.003, -0.001, 4.687], [-1.553, 2.693, 4.687], [3.106, -0.0, 4.678], [1.556, 2.688, 4.687], [1.546, 4.483, 5.269], [3.109, 1.787, 5.269], [-1.55, 4.489, 5.269], [0.0, 1.793, 5.266], [0.0, 1.793, 7.167], [3.117, 1.78, 7.175], [-1.547, 4.499, 7.175], [1.537, 4.48, 7.175], [-1.55, 2.703, 7.741], [3.093, 5.376, 7.741], [1.563, 2.68, 7.741], [3.106, -0.0, 7.8], [-1.539, 2.73, 9.628], [3.064, 5.371, 9.628], [1.582, 2.657, 9.628], [3.106, -0.0, 9.782], [0.0, 1.793, 10.187], [3.159, 1.851, 10.274], [1.577, 4.408, 10.275], [-1.629, 4.5, 10.274], [0.0, 1.794, 12.029], [3.345, 1.86, 12.174], [-1.73, 4.656, 12.175], [1.493, 4.245, 12.176], [3.105, -0.0, 12.337], [1.581, 2.212, 13.011], [-1.153, 2.954, 13.009], [5.783, 0.216, 13.009], [3.88, 1.332, 14.342], [0.765, 4.045, 14.34], [3.106, 3.589, 14.391], [1.567, 0.009, 14.343], [-0.0, 1.794, 15.146], [2.286, 2.178, 15.998], [2.293, 5.004, 15.998], [-1.473, 3.582, 15.996], [3.105, 0.002, 16.638], [0.749, 3.136, 17.316], [4.677, 1.772, 17.32], [0.788, 0.476, 17.316], [3.106, 3.589, 18.03], [4.618, 0.008, 18.765], [-0.753, 4.064, 18.769], [2.344, 1.312, 18.768], [-0.0, 1.795, 19.482], [-2.361, 4.898, 20.182], [1.611, 3.577, 20.186], [3.866, 2.294, 20.184], [3.107, 0.001, 20.88], [1.522, 1.809, 21.629], [5.459, 0.467, 21.633], [-0.768, 3.108, 21.632], [3.109, 3.587, 22.343], [3.901, 1.332, 22.982], [1.561, 0.023, 22.983], [0.758, 4.027, 22.981]]}}], "notes_on_the_results": {"known_limit": "This design's search didn't favour stoichiometric faces.", "notes": ["in cell 1 one or more of the contact's atoms have at least four N neighbours, as in their nitride, which the mixed layer's thickness can miss; the barrier is that of this reacted interface", "in cell 1 the two interfaces together hold much more N than the semiconductor's formula gives, as the search could add and remove atoms; a real contact with less N to draw on could have another barrier", "the chemical potentials given are in the middle of the range that the two crystals allow; the search could add or remove atoms at those, as if from a reservoir, and the interface energy includes what that gained; had the two crystals been their only source, with pure elements left over, the same cells would give about 3.2 J/m², or less if those elements reacted in turn"]}, "run_times": ["structure search with the learned potential PET-MAD (117 atoms): 403 s on 16 vCPUs (Intel Xeon).", "r²SCAN relaxation in our DFT code (117 atoms): 188 s on 16 vCPUs (AMD EPYC).", "r²SCAN single point in our DFT code (117 atoms): 1,190 s on 16 vCPUs (Intel Xeon)."]}